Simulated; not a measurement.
{"formula": "Rh3In2Sn", "space_group": "P-3m1", "property": "optical response and colour of a metal", "method": {"name": "r²SCAN", "program": "dft", "known_error": "In our tests on 21 metals, its reflectance near 633 nm missed the measured one by 4 percentage points in the median, but by 19 to 28 in copper, TiN and AuAl₂, and in an earlier test by 38 in VN."}, "notes": ["The spectrum is that of independent particles, without local fields or spin–orbit coupling. The free electrons' damping isn't calculated, but taken as 0.1 eV. The transitions between bands are smeared by 0.1 eV, and their lifetimes, which would smooth peaks and dips, are left out.", "A reflectance is a flat surface's at normal incidence, and the colour is that of its mirror reflection in daylight. They and ε are means over polarisations. The film is free-standing and has that mean ε, and the sunlight is AM1.5G. The sphere is far smaller than the wavelength, and a value for a range is a mean over photon energy. The dip is the lowest clear local minimum from 390 to 750 nm, and its place is only rough.", "These are the figures of the magnetic order that is given, and can change much with that order. The plasma energy and colour can be far off if the moments are false.", "The lowest plasmon is taken as the first energy at which ε₁ rises through zero with an ε₂ under 2, or under 5 if that zero is sharp. The strongest peak of energy loss can lie far higher. Over 8 eV ε₁ often grazes zero, so the plasmon can be many eV wide, and another zero could have counted. Its energy hasn't been tested against measurement."], "caution": "The crystal's structure or ground state is in some doubt; see the notes after the results.", "structure": {"cell": {"a": 4.544, "c": 5.571}, "sites": [["Rh", "1a", 0, 0, 0], ["Rh", "2d", "1/3", "2/3", 0.3443], ["In", "2d", "1/3", "2/3", 0.8418], ["Sn", "1b", 0, 0, 0.5]], "relaxed_in": "r²SCAN", "starting_structure": "a calculated one from the Alexandria database"}, "values": {"unscreened_plasma_energy_of_free_electrons_eV": 5.38, "polarisation_of_plasmon_and_onset": "none, as they are those of the mean ε", "lowest_plasmon_eV": 12.45, "interband_onset_eV": null, "reflectance_percent": {"450 nm": 43, "550 nm": 47, "633 nm": 46, "650 nm": 46}, "permittivity_at_633_nm": {"ε1": 2.9, "ε2": 15}, "dip_in_reflectance": {"wavelength_nm": 720, "reflectance_percent": 42}, "interband_ε2": {"0.5 eV": 25, "0.75 eV": 19, "1 eV": 15, "1.25 eV": 12, "1.5 eV": 11, "2 eV": 15, "3 eV": 11, "5 eV": 10}, "colour_CIELAB": {"L*": 74, "a*": 0, "b*": 4, "C*": 4}, "sunlight_absorbed_by_an_opaque_piece_percent": 46, "daylight_through_a_10_nm_film_percent": 31, "width_of_hyperbolic_range_eV": 0.0, "absorption_of_a_small_sphere_in_water_um2_per_um3": {"400 to 700 nm": 18, "700 to 1350 nm": 9.3}, "mean_interband_ε2_from_800_to_2500_nm": 16}, "ground_state": {"method": "r²SCAN", "program": "dft", "energy_above_hull_meV_per_atom": 58, "magnetic_order": "ferromagnetic", "kind_of_order_is_decided_in_this_method": false}, "notes_on_the_results": {"notes": ["The mean ε₁ first rises through zero at 1.58 eV, but with an ε₂ of 12 that is too damped to count as a plasmon. The lowest zero that is sharp, or has little loss, is the plasmon at 12.45 eV.", "Up to 8 eV, the mean ε₂ of the transitions between bands has local peaks of 15 at 2.0 eV, 13 at 5.2 eV and 13 at 6.4 eV. It is already over 1 at 0.3 eV, the lowest energy that is looked at, so no onset is given. A clear window, in which it stays under 1 just above the plasmon, is looked for only where the plasmon lies under 5 eV.", "Between 0.5 and 5 eV, a small sphere of it in water absorbs with its most prominent peak at 3.76 eV, where its cross-section for each volume is 39 μm² per μm³ and ε is 1.4 + 6.7i. The sphere's plasmon needs ε₁ near −3.5 and a small ε₂.", "From 3.10 eV to 3.28 eV, ε₁ is negative for one polarisation and positive for another, and that is the widest of several such stretches. But to count as hyperbolic it has to be larger in size than ε₂ in both, and no such range is 0.05 eV wide. Within that stretch it comes nearest at 3.20 eV, where ε is −0.18 + 9.4i across c and 0.21 + 9.6i along c.", "The remaining notes are on the crystal's structure and ground state.", "The magnetic order is undecided, since the lowest states are too close to rank with confidence. DFT often gives a metal weak moments that the real one lacks, so this one's may not be real."]}, "run_times": {"this_property": ["r²SCAN single point with independent-particle optics (6 atoms, 972 k-points, 94 bands, k·p interpolation between the k-points, spin-polarised): 2.0 min on 4 vCPUs (AMD EPYC)."]}}